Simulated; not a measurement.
{"formula": "ZnCoO(PO4)", "space_group": "P-1", "property": "electric field gradients and quadrupole couplings", "method": {"name": "r²SCAN+U (U = 2.3 eV on Co)", "program": "dft", "known_error": "In our tests on 74 crystals, none a known magnet or with a U, 83 quadrupole couplings lay typically 10% from the measured ones, but small ones can be far off, and in four salts with nearly degenerate d orbitals Fe's Mössbauer splittings were mostly 1.6 to 3 times too large."}, "notes": ["The gradients are for atoms at rest. Vzz is the tensor's principal value of largest size. A coupling is the size of eQVzz/h, for the isotope's tabulated quadrupole moment Q (Stone, IAEA, INDC(NDS)-0833, 2021). A site's number counts its element's sites in the structure's order.", "The gradients are those of the magnetic state, whose order, uneven filling of the orbitals or slight distortion can give a site a gradient or an asymmetry that the structure's symmetry forbids. Where it makes a site's atoms differ, the largest is given. An NQR line leaves out the hyperfine field of that order, which would split it.", "The remaining notes are on the crystal's structure and ground state.", "In our tests on oxides, the gap in r²SCAN with a U missed measured ones by 0.5 eV on average, and was about as often too wide as too narrow.", "r²SCAN+U can choose the wrong magnetic order, or give one to a crystal that really has none."], "caution": "Some of these results are doubtful; see the notes after them.", "structure": {"cell": {"a": 5.28, "b": 5.418, "c": 6.813, "alpha": 106.87, "beta": 106.44, "gamma": 98.28}, "sites": [["Zn", "2i", 0.2584, 0.634, 0.2439], ["Co", "1a", 0, 0, 0], ["Co", "1b", 0, 0, 0.5], ["P", "2i", 0.3263, 0.6091, 0.7414], ["O", "2i", 0.0948, 0.9313, 0.2538], ["O", "2i", 0.1402, 0.6565, 0.8814], ["O", "2i", 0.2479, 0.7267, 0.5614], ["O", "2i", 0.312, 0.3057, 0.6467], ["O", "2i", 0.3697, 0.2874, 0.1165]], "relaxed_in": "r²SCAN+U (U = 2.3 eV on Co)", "starting_structure": "a calculated one from the Alexandria database"}, "values": {"sites": {"Zn": {"Vzz_1e21_V_per_m2": -7.29, "asymmetry": 0.32, "isotope": "67Zn", "quadrupole_coupling_size_MHz": 21.5, "highest_NQR_line_MHz": 6.33}, "Co1": {"Vzz_1e21_V_per_m2": -5.15, "asymmetry": 0.31, "Vzz_axis": "at 80° to its shortest bond (to O)", "isotope": "59Co", "quadrupole_coupling_size_MHz": 52.3, "highest_NQR_line_MHz": 11.1}, "Co2": {"Vzz_1e21_V_per_m2": -14.5, "asymmetry": 0.4, "Vzz_axis": "at 73° to its shortest bond (to O)", "isotope": "59Co", "quadrupole_coupling_size_MHz": 147, "highest_NQR_line_MHz": 31.0}, "P": {"Vzz_1e21_V_per_m2": 1.51, "asymmetry": 0.87}, "O1": {"Vzz_1e21_V_per_m2": 6.99, "asymmetry": 0.96, "isotope": "17O", "quadrupole_coupling_size_MHz": 4.33, "highest_NQR_line_MHz": 1.15}, "O2": {"Vzz_1e21_V_per_m2": 8.57, "asymmetry": 0.35, "isotope": "17O", "quadrupole_coupling_size_MHz": 5.3, "highest_NQR_line_MHz": 1.55}, "O3": {"Vzz_1e21_V_per_m2": 9.3, "asymmetry": 0.55, "isotope": "17O", "quadrupole_coupling_size_MHz": 5.76, "highest_NQR_line_MHz": 1.64}, "O4": {"Vzz_1e21_V_per_m2": -9.17, "asymmetry": 0.92, "isotope": "17O", "quadrupole_coupling_size_MHz": 5.68, "highest_NQR_line_MHz": 1.52}, "O5": {"Vzz_1e21_V_per_m2": 8.89, "asymmetry": 0.73, "isotope": "17O", "quadrupole_coupling_size_MHz": 5.51, "highest_NQR_line_MHz": 1.52}}}, "ground_state": {"method": "r²SCAN+U", "program": "dft", "energy_above_hull_meV_per_atom": 66, "magnetic_order": "antiferromagnetic", "kind_of_order_is_decided_in_this_method": false}, "notes_on_the_results": {"notes": ["By Löwdin's projections, Co1's d orbitals hold 6.88 electrons, and dxy + dx²−y² − (dxz + dyz)/2 − dz² is −0.38, with z along the axis of Vzz; Co2's d orbitals hold 7.07 electrons, and dxy + dx²−y² − (dxz + dyz)/2 − dz² is −0.70, with z along the axis of Vzz. These counts move charge from anions to cations, so they compare only between sites with like neighbours, and to about 0.03 electron. A positive imbalance makes Vzz more positive, but uneven p orbitals, which aren't counted, often outweigh it.", "Where the asymmetry is near 1, Vzz's sign and axis say little.", "The remaining notes are on the crystal's structure and ground state.", "The electrons with a U may settle in several states, and this is the lowest that a search found in this cell."]}, "run_times": {"this_property": ["r²SCAN+U single point with electric field gradients (32 atoms, 144 k-points, spin-polarised): 69 s on 16 vCPUs (AMD EPYC).", "r²SCAN+U single point (32 atoms, 144 k-points, spin-polarised): 2.2 min on 16 vCPUs (AMD EPYC).", "Together these used 54 vCPU-minutes."]}}